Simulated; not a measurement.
{"formula": "Mg2In3TiS8", "space_group": "R-3m", "property": "Bader charges", "method": {"name": "r²SCAN, with Bader's analysis of the density", "program": "our DFT code", "known_error": "In our tests on over 100 crystals, our DFT code's and VASP's mean charges of an element differed by 0.01 e in the median, and by about 0.3 e at most, in perchlorates, where our DFT code's match a calculation with all the electrons."}, "notes": ["Sites are numbered by element in the order of the structure's list, and are given only where an element's atoms differ by 0.05 e or more.", "A Bader charge is not an oxidation state: in a salt it's usually smaller, and in an alloy it also counts how the atoms share the space.", "Our own script averages the atoms' charges, and gives any maximum of the density on a bond between two like atoms of a non-metal or metalloid to those atoms.", "The remaining notes are on the crystal's structure and ground state.", "r²SCAN can choose the wrong magnetic order, or give one to a crystal that really has none."], "caution": "The crystal's structure or ground state is in some doubt; see the notes after the results.", "structure": {"cell": {"a": 7.609, "c": 18.368}, "sites": [["Mg", "6c", 0, 0, 0.3759], ["In", "9d", 0.5, 0, 0.5], ["Ti", "3a", 0, 0, 0], ["S", "6c", 0, 0, 0.2423], ["S", "18h", 0.1546, 0.8454, 0.0815]], "relaxed_in": "r²SCAN", "starting_structure": "a calculated one from the Materials Project"}, "values": {"mean_charges_e": {"Mg": 1.68, "In": 1.47, "Ti": 1.77, "S": -1.19}, "charges_of_unlike_sites_e": {"S1": -1.13, "S2": -1.22}, "mean_basin_volumes_Å3": {"Mg": 6.6, "In": 14.9, "Ti": 10.1, "S": 29.9}}, "ground_state": {"method": "r²SCAN", "program": "our DFT code", "energy_above_hull_meV_per_atom": 33, "magnetic_order": "ferromagnetic", "kind_of_order_is_decided_in_this_method": false}, "notes_on_the_results": {"notes": ["The remaining notes are on the crystal's structure and ground state.", "The magnetic order is undecided, since the lowest states are too close to rank with confidence.", "The gap depends on the order: in r²SCAN and on the same k-points, another state, with opposed spins and no net moment, has a gap that is 0.06 eV wider.", "Without a U, the gap in r²SCAN of a compound with moments on an open d shell can be several times too narrow."]}, "run_times": {"this_property": ["Our DFT code, r²SCAN single point with Bader charges (14 atoms, 128 k-points, spin-polarised): 50 s on 4 vCPUs (AMD EPYC)."]}}